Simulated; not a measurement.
{"formula": "SrCoCl4", "space_group": "I4_1/a", "property": "orbital make-up of the electronic states", "method": {"name": "r²SCAN+U+rVV10 (U = 2.3 eV on Co), with Löwdin's projections of the states", "program": "our DFT code", "known_error": "In our tests on eleven compounds of Cr to Ni, VASP's U, which acts on other orbitals than our DFT code's, gave the d states 1 to 9 points more of the valence edge, in one made the lowest empty state another band's, and moved the d states' centre up by up to 0.4 eV and the anion's p down by up to 0.6 in the five where those were compared, while another choice of orbitals often changes a share by 10 to 60% of itself."}, "notes": ["Our DFT code projects the states on free atoms' orbitals, made orthogonal by Löwdin's method, and our own script averages over energy, so counts and shares are approximate.", "A shell's centre is the mean energy of the middle 80% of its filled states, over all its element's atoms, and its marks are the means around their 10% and 90% points. Its count includes its share of the bonds, so a formally empty shell has one too.", "Energies are from the valence-band top, and states are counted down to −12 eV, or −17 for Cl 3p. A shell may have gaps between its marks, so its centre is a mean and needn't be a level. Weight in a distant band can pull a mark far out, and the centre too.", "The U lowers the filled states of the shell that it acts on and raises the empty ones, so these figures depend on its size.", "The shares of the highest filled and the lowest empty state are means over any states that are degenerate with them. Those within 0.3 eV can differ, since a flatter band nearby can outweigh that state.", "The rest of the states lies in shells that aren't named, such as most elements' outer s, or in no orbital, as between the atoms. Most metals' empty p shells aren't projected on, so their neighbours' counts and shares take in part of that weight.", "The empty d shell of Sr is projected on for the shares, and not for the counts.", "The d shell of Sr is wide enough to take in part of the neighbours' states, so its weight in the filled states can be too high.", "The remaining notes are on the crystal's structure and ground state.", "In our tests on five chlorides and bromides, the gap in r²SCAN with a U was up to 1.5 eV too narrow.", "r²SCAN+U+rVV10 can choose the wrong magnetic order, or give one to a crystal that really has none."], "caution": "The crystal's structure or ground state is in some doubt; see the notes after the results.", "structure": {"origin_choice": 2, "cell": {"a": 6.491, "c": 14.219}, "sites": [["Sr", "4a", 0, 0.25, 0.125], ["Co", "4b", 0, 0.25, 0.625], ["Cl", "16f", 0.16, 0.0075, 0.2921]], "relaxed_in": "r²SCAN+U+rVV10 (U = 2.3 eV on Co)", "starting_structure": "a calculated one, made by putting other elements into a structure from the Materials Project or the Crystallography Open Database and relaxing it with the learned potential PET-OMat"}, "values": {"filled_shells": {"Co 3d": {"electrons_per_atom": 7.2, "centre_eV": -2.76, "lower_mark_eV": -4.5, "upper_mark_eV": -0.3}, "Cl 3p": {"electrons_per_atom": 5.7, "centre_eV": -1.64, "lower_mark_eV": -3.3, "upper_mark_eV": -0.4}}, "shares_within_0.3_eV_of_the_valence_band_top_percent": {"Cl 3p": 66, "Co 3d": 32, "Sr 4d": 1, "the rest": 1}, "shares_within_0.3_eV_of_the_conduction_band_bottom_percent": {"Co 3d": 86, "Cl 3p": 8, "Sr 4d": 1, "the rest": 4}, "shares_of_the_highest_filled_state_percent": {"Cl 3p": 60, "Co 3d": 38, "Sr 4d": 1, "the rest": 1}, "shares_of_the_lowest_empty_state_percent": {"Co 3d": 87, "Cl 3p": 6, "Sr 4d": 2, "the rest": 5}}, "ground_state": {"method": "r²SCAN+U+rVV10", "program": "our DFT code", "energy_above_hull_meV_per_atom": 24, "magnetic_order": "antiferromagnetic"}, "notes_on_the_results": {"notes": ["The remaining notes are on the crystal's structure and ground state.", "The electrons with a U may settle in several states, and this is the lowest that a search found in this cell."]}, "run_times": {"this_property": ["Our DFT code, r²SCAN+U+rVV10 single point with density of states, 2 runs (12 atoms, 5×5×5 k-mesh, 10×10×10 k-mesh for the density of states, spin-polarised): 2.9 to 3.1 min each on 16 vCPUs (Intel Xeon).", "Of these, the runs added for the analysis of the shells (methods run: r²SCAN+U+rVV10) used 47 vCPU-minutes.", "Of these, the runs added for the analysis of the band edges (methods run: r²SCAN+U+rVV10) used 50 vCPU-minutes.", "A calculation may also rest on runs that weren't added for it."]}}